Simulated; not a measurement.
{"formula": "C12H8Br2HgN4", "space_group": "P-1", "property": "orbital make-up of the electronic states", "method": {"name": "r²SCAN+rVV10, with Löwdin's projections of the states", "program": "our DFT code", "known_error": "In our tests on 61 crystals, our DFT code and VASP agreed within 0.05 eV on a centre and 1 point on a share nine times in ten, but another choice of orbitals often changes a share by 10 to 60% of itself, and typically moves a centre by 0.1 eV, or by 0.3 for an early metal's d and 0.7 for a metal's p."}, "notes": ["Our DFT code projects the states on free atoms' orbitals, made orthogonal by Löwdin's method, and our own script averages over energy, so counts and shares are approximate.", "A shell's centre is the mean energy of the middle 80% of its filled states, over all its element's atoms, and its marks are the means around their 10% and 90% points. Its count includes its share of the bonds, so a formally empty shell has one too.", "Energies are from the valence-band top, and states are counted down to −12 eV, or −17 for Hg 5d. A shell may have gaps between its marks, so its centre is a mean and needn't be a level. Weight in a distant band can pull a mark far out, and the centre too.", "The shares of the highest filled and the lowest empty state are means over any states that are degenerate with them. Those within 0.3 eV can differ, since a flatter band nearby can outweigh that state.", "The rest of the states lies in shells that aren't named, such as most elements' outer s, or in no orbital, as between the atoms. Most metals' empty p shells aren't projected on, so their neighbours' counts and shares take in part of that weight.", "These states are calculated without spin–orbit coupling, which would split Br 4p and Hg 5d.", "The remaining notes are on the crystal's structure and ground state.", "In a crystal of molecules, the gap in r²SCAN+rVV10 was typically 35 to 45% narrower than by G₀W₀ in our tests."], "caution": "Some of these results are doubtful; see the notes after them.", "values": {"filled_shells": {"Hg 5d": {"electrons_per_atom": 9.9, "centre_eV": -5.07, "lower_mark_eV": -5.7, "upper_mark_eV": -3.4}, "C 2p": {"electrons_per_atom": 2.7, "centre_eV": -4.89, "lower_mark_eV": -9.9, "upper_mark_eV": -1.2}, "N 2p": {"electrons_per_atom": 3.6, "centre_eV": -3.25, "lower_mark_eV": -7.8, "upper_mark_eV": -0.8}, "H 1s": {"electrons_per_atom": 0.7, "centre_eV": -5.76, "lower_mark_eV": -10.1, "upper_mark_eV": -3.1}, "Br 4p": {"electrons_per_atom": 5.5, "centre_eV": -0.81, "lower_mark_eV": -2.9, "upper_mark_eV": -0.1}}, "shares_within_0.3_eV_of_the_valence_band_top_percent": {"Br 4p": 67, "C 2p": 12, "N 2p": 11, "Hg 5d": 5, "H 1s": 1, "the rest": 4}, "shares_within_0.3_eV_of_the_conduction_band_bottom_percent": {"C 2p": 75, "N 2p": 20, "Br 4p": 1, "the rest": 5}, "shares_of_the_highest_filled_state_percent": {"Br 4p": 77, "C 2p": 17, "N 2p": 3, "Hg 5d": 3, "the rest": 1}, "shares_of_the_lowest_empty_state_percent": {"C 2p": 71, "N 2p": 23, "Br 4p": 1, "the rest": 5}}, "structure": {"cell": {"a": 8.634, "b": 8.993, "c": 9.806, "alpha": 80.41, "beta": 71.3, "gamma": 82}, "sites": [["Hg", "2i", 0.113, 0.1885, 0.2848], ["C", "2i", 0.0884, 0.2156, 0.8836], ["C", "2i", 0.1142, 0.178, 0.6357], ["C", "2i", 0.1547, 0.1315, 0.7642], ["C", "2i", 0.2636, 0.0027, 0.7735], ["C", "2i", 0.2812, 0.979, 0.5303], ["C", "2i", 0.3274, 0.9255, 0.654], ["C", "2i", 0.3422, 0.5401, 0.8665], ["C", "2i", 0.3612, 0.6444, 0.9477], ["C", "2i", 0.3759, 0.4359, 0.2797], ["C", "2i", 0.4665, 0.3931, 0.6614], ["C", "2i", 0.477, 0.4983, 0.7507], ["C", "2i", 0.4893, 0.2952, 0.09], ["N", "2i", 0.0375, 0.2833, 0.9818], ["N", "2i", 0.177, 0.1025, 0.5217], ["N", "2i", 0.3611, 0.3342, 0.2018], ["N", "2i", 0.4591, 0.3084, 0.5875], ["H", "2i", 0.0302, 0.2777, 0.6247], ["H", "2i", 0.226, 0.4928, 0.8914], ["H", "2i", 0.2601, 0.6801, 0.038], ["H", "2i", 0.2694, 0.4658, 0.3691], ["H", "2i", 0.2958, 0.9668, 0.8728], ["H", "2i", 0.3287, 0.9208, 0.4349], ["H", "2i", 0.4121, 0.8248, 0.6537], ["H", "2i", 0.4704, 0.2108, 0.031], ["Br", "2i", 0.098, 0.6033, 0.6255], ["Br", "2i", 0.2638, 0.9606, 0.1684]], "relaxed_in": "r²SCAN+rVV10", "starting_structure": "a measured one from the Crystallography Open Database"}, "ground_state": {"method": "r²SCAN+rVV10", "program": "our DFT code", "energy_above_hull_meV_per_atom": 311, "magnetic_order": "none"}, "notes_on_the_results": {"notes": ["What a shell has below the lowest energy that is counted, as in the 2s bands of N, O and F, is left out, so its count can be short. That limit may run through a band here, so the marks and centres of H 1s may depend on it."]}, "run_times": {"this_property": ["Our DFT code, r²SCAN+rVV10 single point with density of states (54 atoms, 3×3×3 k-mesh, 294-point k-mesh for the density of states): 1.7 min on 16 vCPUs (AMD EPYC)."]}}